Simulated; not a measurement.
{"formula": "Mg16Al12Sb", "space_group": "Cm", "property": "plasma frequency and Fermi velocity", "method": {"name": "r²SCAN", "program": "The DFT code and BoltzTraP2 26.3.1", "known_error": "In our tests on 28 metals, its plasma frequencies missed the measured ones by 13% in the median and were mostly too high, most of all in the magnets Fe and FeSn, at 1.7 and 2.6 times the measured."}, "notes": ["BoltzTraP2 interpolated the bands from 16263 irreducible k-points. The sums over the Fermi surface are at 300 K, without spin–orbit coupling. The plasma frequency is Drude's, unscreened. All electrons are taken to have one mean free path λ, which isn't calculated. Correlations that make electrons heavier are left out."], "values": {"plasma_frequency_eV": 3.47, "rms_fermi_velocity_1e5_m_per_s": 5.24, "resistivity_times_mean_free_path_1e-16_ohm_m2": 23.9, "lowest_plasma_frequency_eV": 3.39, "highest_plasma_frequency_eV": 3.57, "resistivity_times_mean_free_path_along_best_axis_1e-16_ohm_m2": 22.3, "resistivity_times_mean_free_path_along_worst_axis_1e-16_ohm_m2": 24.8}, "structure": {"cell": {"a": 10.5, "b": 14.596, "c": 9.083, "beta": 123.76}, "sites": [["Mg", "2a", 0, 0, 0], ["Mg", "2a", 0, 0, 0.3401], ["Mg", "2a", 0.3111, 0, 0.0502], ["Mg", "2a", 0.3415, 0, 0.6692], ["Mg", "4b", 0.0168, 0.308, 0.6602], ["Mg", "4b", 0.0376, 0.3623, 0.3409], ["Mg", "4b", 0.1997, 0.2018, 0.0227], ["Mg", "4b", 0.3297, 0.3219, 0.3527], ["Mg", "4b", 0.35, 0.3392, 0.7418], ["Mg", "4b", 0.4434, 0.1544, 0.942], ["Al", "2a", 0.6338, 0, 0.1709], ["Al", "2a", 0.8283, 0, 0.5192], ["Al", "4b", 0.0962, 0.094, 0.7084], ["Al", "4b", 0.1828, 0.1868, 0.5234], ["Al", "4b", 0.2318, 0.4047, 0.996], ["Al", "4b", 0.265, 0.0925, 0.3289], ["Al", "4b", 0.4957, 0.3148, 0.1541], ["Sb", "2a", 0.6426, 0, 0.6605]], "relaxed_in": "r²SCAN", "starting_structure": "a calculated one from the Alexandria database"}, "ground_state": {"method": "r²SCAN", "program": "dft", "energy_above_hull_meV_per_atom": 50, "magnetic_order": "none"}, "notes_on_the_results": {"notes": ["The plasma frequency is 3.57 eV along a, 3.45 along b and 3.39 normal to the ab plane, with a root mean square of 3.47. On their own k-mesh, these sums have 0.33 states per eV and atom at the Fermi level.", "The resistivity times λ is 22.3 × 10⁻¹⁶ Ω m² at 7° from the normal to the bc plane, 24.7 along b and 24.8 at 7° from c, with a harmonic mean of 23.9."]}, "run_times": {"this_property": ["r²SCAN single point with band energies, 30 runs (29 atoms, 90 k-points): from 29 s (bands at 46 k-points) to 7.1 min (bands at 1,251 k-points) on 16 vCPUs, summing to 1.9 h.", "BoltzTraP2, band interpolation and Boltzmann transport, 5 runs (29 atoms): from 4 s (9 bands, 46 irreducible k-points) to 28 s (10 bands, 2,063 irreducible k-points) on 4 vCPUs (AMD EPYC), summing to 49 s.", "BoltzTraP2, band interpolation and Boltzmann transport, 2 runs (29 atoms, 10 bands): 2.1 min (5,791 irreducible k-points) and 14 min (16,263 irreducible k-points) on 32 vCPUs.", "Together these used 38 vCPU-hours."]}}